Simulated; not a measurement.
{"formula": "In2SbAs", "space_group": "P-4m2", "property": "Mössbauer parameters", "of": {"nucleus": "121Sb"}, "method": {"name": "r²SCAN+rVV10", "program": "dft", "known_error": "In our tests its isomer shifts missed 16 measured ones by 0.5 mm/s on average, and its quadrupole couplings missed 83 measured ones of various elements, three of them Sb's, by 10% in the median."}, "notes": ["The parameters are for atoms at rest. Velocities are for the γ ray of 37.13 keV. The coupling is eQVzz, for the ground level's tabulated quadrupole moment Q of −543 mb (Stone, IAEA, INDC(NDS)-0833, 2021).", "The isomer shift is against InSb, from the density at the nucleus by a straight line that is fitted to the measured shifts of 16 sites. In our tests that line put InSb itself at +0.47 mm/s, and not at zero. How well it ranks similar crystals hasn't been tested.", "Spin–orbit coupling is left out, which can move the gradients at and beside In and Sb. In our tests it moved some heavy elements' by next to nothing, and Bi's in Bi₂Se₃ by over half."], "caution": "The crystal's structure or ground state is in some doubt; see the notes after the results.", "values": {"sites": {"Sb": {"isomer_shift_mm_per_s": 0.59, "quadrupole_coupling_mm_per_s": -1.71, "Vzz_1e21_V_per_m2": 3.89, "asymmetry": 0, "Vzz_axis": "along c"}}}, "structure": {"cell": {"a": 4.456, "c": 6.309}, "sites": [["In", "2g", 0, 0.5, 0.2669], ["Sb", "1a", 0, 0, 0], ["As", "1c", 0.5, 0.5, 0.5]], "relaxed_in": "r²SCAN+rVV10", "starting_structure": "an ordered model of a disordered alloy, made by putting other elements into a structure from the Materials Project or the Crystallography Open Database and relaxing it with the learned potential PET-OMat"}, "ground_state": {"method": "r²SCAN+rVV10", "program": "dft", "energy_above_hull_meV_per_atom": 23, "magnetic_order": "none"}, "notes_on_the_results": {"notes": ["By Löwdin's projections, Sb's valence shell holds 1.45 s and 3.55 p electrons, of which the p orbital along the axis of Vzz holds 1.16 electrons, and the two across it 1.19 each on average. These counts move charge from anions to cations, so they compare only between sites with like neighbours, and to about 0.03 electron. In our tests an imbalance of under 0.2 electron followed the gradient poorly. In a few test crystals an s electron was worth about −19 mm/s of shift, and a p electron +1.", "The remaining notes are on the crystal's structure and ground state.", "Another structure of this formula, one from Alexandria in space group I-42d, lies 13 meV per atom below the crystal.", "The ground state's bands, in r²SCAN+rVV10, touch or overlap only slightly, and that functional can close a real gap."]}, "run_times": {"this_property": ["r²SCAN+rVV10 single point with electric field gradients, 2 runs (4 atoms): 9 s (2,916 k-points) and 15 s (7,776 k-points) on 16 vCPUs (AMD EPYC).", "r²SCAN+rVV10 single point (4 atoms, 1,694 k-points): 28 s on 4 vCPUs (AMD EPYC).", "Together these used 8.3 vCPU-minutes."]}}